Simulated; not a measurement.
{"formula": "Ag3AsSe4", "space_group": "P-43m", "property": "lattice thermal conductivity", "of": {"temperature_K": 300}, "method": {"name": "harmonic phonons by finite displacements in r²SCAN+rVV10", "program": "Our DFT code for the forces and phonopy 4.13 for the interpolation, with our own scripts for the force constants and sums", "known_error": "In our tests of r²SCAN, 11 of 136 crystals with a measured structure had an imaginary mode, and in 7 crystals whose lowest mode was at 20i to 73i cm⁻¹, VASP's lay within 9 cm⁻¹ of it."}, "notes": ["The electrons are smeared by 0.15 eV, which weakens any anomaly that comes from the Fermi surface.", "In a metal an imaginary mode can depend on the functional: in our test on a compound without moments, one of about 70i cm⁻¹ in r²SCAN was a real 75 in PBEsol.", "The k-points can move a metal's low modes far: in our tests a denser mesh raised one by half in one metal, and made a large imaginary one real in another."], "values": {"conductivity_W_per_m_K": null}, "structure": {"cell": {"a": 5.901}, "sites": [["Ag", "3c", 0, 0.5, 0.5], ["As", "1a", 0, 0, 0], ["Se", "4e", 0.2333, 0.2333, 0.2333]], "relaxed_in": "r²SCAN+rVV10", "starting_structure": "a calculated one from the Alexandria database"}, "ground_state": {"method": "r²SCAN+rVV10", "program": "our DFT code", "energy_above_hull_meV_per_atom": 92, "magnetic_order": "none"}, "notes_on_the_results": {"notes": ["No conductivity was calculated, since the Boltzmann equation needs every phonon to be real.", "There are imaginary modes at 2 of the 4 wavevectors that were calculated. The lowest calculated mode is 16i cm⁻¹ at Γ. It has 70% of its kinetic energy on Ag and 30% on Se. Ag moves furthest. So the crystal, as calculated, would probably distort at 0 K, unless zero-point motion prevents it. Heat can make such a structure stable, which harmonic phonons can't show.", "The remaining notes are on the crystal's structure and ground state.", "Another structure of this formula, one built by analogy with a form of Ag₃PSe₄, in space group Pmn2_1, lies 53 meV per atom below the crystal."]}, "run_times": {"this_property": ["Our DFT code, r²SCAN+rVV10 single point, 2 runs (8 atoms): 21 s (432 k-points) and 44 s (1,024 k-points) on 4 vCPUs (AMD EPYC).", "Our DFT code, r²SCAN+rVV10 single point, 28 runs: from 22 s (8 atoms, 432 k-points) to 1.9 min (16 atoms, 512 k-points) on 16 vCPUs (AMD EPYC), summing to 31 min.", "phonopy, phonon spectrum and thermal properties from given force constants (8 atoms): 2 s on 4 vCPUs (AMD EPYC).", "phonopy, phonon density of states from given force constants (8 atoms): 2 s on 4 vCPUs (AMD EPYC).", "Together these used 8.4 vCPU-hours."]}}